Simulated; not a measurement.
{"material": "amorphous Zr₇₄Al₁₈Si₈ oxide", "family": "amorphous high-κ oxides", "design": {"base": "Zr", "second": "Al", "second_percent": 18, "third": "Si", "third_percent": 8, "fourth": null, "fourth_percent": 0, "nitrogen": 0}, "nominal_atomic_percent": {"Al": 6.19, "O": 65.64, "Si": 2.75, "Zr": 25.43}, "method": "One cell of this glass, which learned potentials quenched from the melt and DFT then relaxed. One cell's values scatter about the glass's. Springs kept the hot anions from pairing. So fast a quench leaves more disorder than a real glass has, and the composition may really crystallise or unmix. VASP then calculated the cells in r²SCAN+rVV10 at one k-point, without spin. A cell counts as relaxed if no force is over 0.15 eV/Å. A learned potential proposes how the ions follow a strain or a field, and directions in which it slides are pinned. That can leave one cell's modulus a fifth too high. The moduli are Voigt's averages, an upper bound. Neighbours are counted within 1.32 times the cation's usual distance to its three nearest anions, and their means are over the cations. The mean bond length averages each kind of bond's median. The formation energy is from the elements' crystals and molecules, whose runs had their own cutoff and k-meshes, with no correction. The electrons' responses are plain r²SCAN's. The spectrum is of independent electrons on a finer mesh, with the empty bands raised by HSE06's shift. Tauc's line is fitted where α is 30,000 to 200,000 per cm, and no gap is given where it ends well below the cells' lowest transitions. The index is at 633 nm, from ε∞ in a finite field, with that spectrum's dispersion.", "check_against_measurements": {"summary": "Against measurements on dense films and bulk glasses of oxides and oxynitrides, this method's mean error, and its root-mean-square error in a change, were: density 1% low and 5% (45 cases); Young's modulus 18% low and 21% (29 cases); index 1% high and 3% (34 cases); dielectric constant κ 3% low and 37% (76 cases); Tauc gap 13% low and 23% (31 cases, and 1 with no value). Over amorphous materials of all sorts, they were 1% high and 2% for 50 bond lengths, and 1% high and 13% for 53 coordination numbers. No formation energy or thermal conductivity was compared.", "properties": {"density": {"bar": "met", "least_change_taken_as_resolved": "12%"}, "Young's modulus": {"bar": "missed, with an error in a change of 21% (23% among films), against a bar of 11% and 64% for predicting no change", "least_change_taken_as_resolved": "26%"}, "refractive index": {"bar": "missed, with an error in a change of 4.1% among films, against a bar of 3.5% and 19% for predicting no change", "least_change_taken_as_resolved": "7%"}, "dielectric constant κ": {"bar": "missed, with an error in a change of 37% (45% among films), against a bar of 15% and 90% for predicting no change", "least_change_taken_as_resolved": "57%"}, "Tauc gap": {"bar": "missed, with an error in a change of 23%, against a bar of 9% and 39% for predicting no change", "least_change_taken_as_resolved": "26%"}, "mean bond length": {"bar": "missed, with an error in a change of 2.7% among films, against a bar of 2% and 22% for predicting no change", "least_change_taken_as_resolved": "4%"}, "mean coordination number": {"bar": "missed, with an error in a change of 13% (15% among films), against a bar of 10% and 69% for predicting no change", "least_change_taken_as_resolved": "17%"}}}, "known_limit": "In the comparison with measurements, five of nine films with much La or Zr had a calculated κ of 1.6 to 1.8 times the measured one, though two of LaLuO₃ had a third too little. So a rise in κ that comes from adding either may not be real.", "atoms_in_the_cell": {"Al": 6, "O": 65, "Si": 3, "Zr": 25}, "density_g_per_cm3": 4.849, "youngs_modulus_gpa": 148.834, "mean_coordination": 5.912, "mean_bond_length_angstrom": 2.064, "formation_energy_ev_per_atom": -3.526, "bulk_modulus_gpa": 128.909, "shear_modulus_gpa": 56.912, "failures": [], "structure_from_the_learned_potential": {"cubic_cell_side_angstrom": 10.692, "positions_angstrom": {"Al": [[6.251, 1.856, 6.488], [6.651, 1.183, 9.744], [9.756, 7.035, 0.005], [1.2, 8.844, 9.252], [8.618, 2.124, 8.329], [7.391, 5.242, 3.183]], "O": [[8.455, 6.524, 9.487], [6.13, 7.819, 0.262], [0.547, 2.817, 0.151], [3.558, 7.214, 0.128], [3.868, 0.411, 10.645], [0.227, 5.737, 5.165], [9.504, 6.954, 1.732], [5.91, 2.506, 0.029], [6.775, 1.994, 2.409], [9.764, 9.218, 3.06], [8.429, 1.168, 9.846], [6.158, 4.45, 1.964], [0.644, 5.095, 2.658], [1.977, 0.502, 6.999], [8.998, 0.943, 7.009], [4.447, 5.095, 7.242], [1.042, 10.58, 9.537], [8.566, 3.799, 3.394], [9.985, 3.01, 5.416], [8.884, 3.914, 8.619], [4.57, 2.258, 6.086], [7.91, 5.867, 7.03], [3.279, 2.538, 1.441], [6.752, 6.787, 2.428], [8.265, 3.637, 0.772], [2.467, 6.87, 7.471], [2.987, 9.053, 9.173], [5.081, 5.195, 10.144], [5.3, 7.972, 8.518], [8.542, 1.076, 4.166], [5.603, 7.417, 5.924], [3.306, 2.554, 8.834], [4.154, 6.879, 3.415], [2.132, 10.591, 3.707], [2.365, 4.926, 9.663], [1.428, 8.001, 4.86], [10.622, 0.098, 5.229], [3.99, 9.351, 5.252], [6.755, 9.969, 1.876], [6.478, 0.231, 5.759], [2.952, 4.66, 5.064], [7.301, 2.884, 5.575], [0.189, 8.663, 7.862], [0.734, 7.602, 10.374], [10.523, 2.063, 8.598], [2.02, 2.274, 5.271], [1.139, 0.279, 1.402], [3.356, 5.055, 1.443], [8.767, 8.715, 0.043], [9.528, 8.06, 5.609], [7.546, 8.884, 7.241], [3.826, 9.332, 1.856], [10.591, 5.247, 0.115], [10.436, 5.777, 8.027], [1.234, 3.644, 7.201], [0.462, 2.552, 3.136], [1.558, 7.557, 2.349], [4.523, 0.837, 3.576], [8.62, 6.368, 3.935], [4.415, 0.086, 7.482], [6.222, 10.173, 9.674], [6.768, 1.976, 8.15], [6.395, 5.313, 4.652], [7.409, 9.058, 4.307], [9.535, 1.365, 1.659]], "Si": [[8.833, 5.495, 8.255], [6.829, 3.112, 1.277], [8.566, 2.702, 4.63]], "Zr": [[7.973, 8.408, 2.169], [10.074, 3.598, 1.683], [0.677, 7.216, 6.65], [2.925, 0.486, 8.796], [4.504, 9.129, 10.622], [10.675, 0.416, 3.108], [3.855, 3.588, 10.598], [3.218, 3.543, 6.86], [6.512, 0.376, 3.468], [3.361, 0.637, 5.348], [4.616, 5.872, 5.122], [3.897, 6.475, 8.769], [7.325, 8.428, 9.365], [10.556, 7.139, 3.6], [1.72, 6.12, 0.928], [7.64, 7.1, 5.516], [5.101, 6.221, 1.296], [8.765, 10.054, 5.687], [10.399, 0.992, 10.583], [3.102, 0.665, 1.927], [0.322, 1.597, 6.597], [1.038, 4.024, 4.472], [0.494, 4.048, 9.096], [5.49, 9.27, 6.746], [2.92, 8.517, 3.592]]}}, "structure_relaxed_by_dft": {"cubic_cell_side_angstrom": 10.69, "positions_angstrom": {"Al": [[6.245, 1.852, 6.49], [6.642, 1.173, 9.748], [9.755, 7.026, 10.688], [1.206, 8.839, 9.245], [8.616, 2.117, 8.336], [7.389, 5.239, 3.182]], "O": [[8.451, 6.513, 9.49], [6.14, 7.814, 0.26], [0.562, 2.819, 0.152], [3.56, 7.221, 0.141], [3.883, 0.415, 10.637], [0.216, 5.732, 5.173], [9.498, 6.956, 1.724], [5.912, 2.509, 0.026], [6.766, 2.003, 2.411], [9.761, 9.222, 3.061], [8.422, 1.17, 9.858], [6.16, 4.457, 1.954], [0.643, 5.105, 2.666], [1.978, 0.494, 6.998], [9.0, 0.935, 7.019], [4.436, 5.108, 7.241], [1.049, 10.573, 9.534], [8.563, 3.799, 3.391], [9.979, 3.002, 5.421], [8.877, 3.903, 8.605], [4.571, 2.264, 6.083], [7.893, 5.88, 7.029], [3.301, 2.536, 1.451], [6.751, 6.789, 2.439], [8.271, 3.653, 0.769], [2.446, 6.876, 7.487], [2.995, 9.05, 9.17], [5.076, 5.201, 10.145], [5.302, 7.961, 8.504], [8.546, 1.078, 4.161], [5.599, 7.418, 5.903], [3.296, 2.563, 8.829], [4.157, 6.875, 3.411], [2.122, 10.589, 3.71], [2.359, 4.931, 9.665], [1.432, 7.981, 4.86], [10.623, 0.095, 5.233], [3.98, 9.346, 5.254], [6.745, 9.969, 1.867], [6.472, 0.233, 5.751], [2.943, 4.666, 5.072], [7.295, 2.876, 5.573], [0.175, 8.671, 7.865], [0.735, 7.599, 10.365], [10.518, 2.063, 8.606], [2.028, 2.277, 5.283], [1.145, 0.288, 1.397], [3.358, 5.047, 1.445], [8.775, 8.712, 0.03], [9.524, 8.056, 5.606], [7.538, 8.879, 7.229], [3.832, 9.335, 1.861], [10.585, 5.248, 0.116], [10.423, 5.772, 8.026], [1.227, 3.645, 7.19], [0.47, 2.553, 3.145], [1.563, 7.566, 2.339], [4.522, 0.823, 3.578], [8.626, 6.359, 3.927], [4.418, 0.096, 7.479], [6.224, 10.159, 9.668], [6.767, 1.963, 8.151], [6.398, 5.302, 4.649], [7.407, 9.056, 4.299], [9.542, 1.386, 1.657]], "Si": [[8.817, 5.485, 8.25], [6.834, 3.116, 1.272], [8.563, 2.703, 4.629]], "Zr": [[7.978, 8.41, 2.163], [10.08, 3.598, 1.678], [0.66, 7.218, 6.649], [2.93, 0.488, 8.793], [4.511, 9.13, 10.631], [10.676, 0.421, 3.114], [3.86, 3.596, 10.6], [3.218, 3.543, 6.868], [6.514, 0.377, 3.466], [3.357, 0.645, 5.346], [4.616, 5.861, 5.121], [3.896, 6.475, 8.776], [7.33, 8.413, 9.355], [10.563, 7.12, 3.592], [1.725, 6.122, 0.931], [7.636, 7.103, 5.501], [5.098, 6.234, 1.318], [8.766, 10.048, 5.685], [10.4, 0.988, 10.577], [3.107, 0.667, 1.923], [0.321, 1.585, 6.606], [1.036, 4.022, 4.489], [0.5, 4.048, 9.092], [5.481, 9.263, 6.746], [2.92, 8.519, 3.593]]}}, "run_times": ["melt and quench on the learned potential PET-MAD-S 1.6 (with VASP's single points, to correct its pressure), 6 runs (99 atoms): 6,350 to 8,749 s each on 4 vCPUs (AMD EPYC).", "r²SCAN+rVV10 relaxation in VASP, 6 runs (99 atoms): 338 to 630 s each on 16 vCPUs (AMD EPYC, Intel Xeon).", "r²SCAN response to a field in VASP, 4 runs (99 atoms): 856 to 2,038 s each on 16 vCPUs (AMD EPYC, Intel Xeon).", "r²SCAN+rVV10 force constants in VASP, 4 runs (99 atoms): 394 to 932 s each on 16 vCPUs (AMD EPYC, Intel Xeon).", "r²SCAN+rVV10 elastic constants in VASP, 5 runs (99 atoms): 707 to 1,037 s each on 16 vCPUs (AMD EPYC, Intel Xeon).", "HSE06 levels in VASP, 4 runs (99 atoms): 214 to 314 s each on 16 vCPUs (AMD EPYC, Intel Xeon).", "r²SCAN optical spectrum in VASP, 4 runs (99 atoms): 709 to 867 s each on 16 vCPUs (AMD EPYC).", "r²SCAN+rVV10 elastic constants in VASP, with no result: 972 s on 16 vCPUs (AMD EPYC)."]}